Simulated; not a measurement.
{"formula": "HfZrO4", "space_group": "P2_1", "property": "phonon spectrum", "method": {"name": "harmonic phonons by finite displacements in r²SCAN", "program": "The DFT code for the forces and phonopy 4.13 for the interpolation, with our own scripts for the force constants and sums", "known_error": "In our tests of r²SCAN on insulators without moments, the highest optical frequency at Γ, without any longitudinal shift, was typically 1.3% from the measured one (91 crystals) and the entropy at 298 K 1.2% (62), with nine in ten within about 6 and 4%, but one soft polar mode was 30% too low."}, "notes": ["The force constants are from frozen waves at 10 distinct wavevectors, on a superlattice that is at least 10 Å across.", "The LO–TO splitting is from Born charges and ε∞ found by perturbation theory with r²SCAN.", "The optical frequencies at Γ are without the shift of the longitudinal modes.", "The sums over the modes are given whether or not the crystal survives to each temperature, and leave out anharmonicity and thermal expansion.", "An instability between the calculated wavevectors could be missed, as could a weak one to a uniform strain.", "The Debye temperature is that of a Debye spectrum with the same mean frequency, and can lie far from the usual one, which rests on the sound waves.", "The dispersion's lines are in the reciprocal axes of the conventional cell, and run from Γ up to the wave that doubles the primitive cell. A point with * is interpolated, which is least sure for the lowest branches, and can make a real mode imaginary. At ζ = 0 the longitudinal modes have their shift for that direction.", "Wavevectors q are in the reciprocal axes of the conventional cell.", "The values leave out spin–orbit coupling.", "The remaining notes are on the crystal's structure and ground state.", "The gap in r²SCAN is typically 20 to 30% too narrow, by our tests."], "values": {"has_imaginary_modes": false, "highest_frequency_cm-1": 790, "optical_frequencies_at_gamma_cm-1": [123, 136, 144, 156, 162, 168, 188, 226, 255, 274, 285, 296, 305, 318, 321, 332, 348, 368, 380, 394, 402, 452, 475, 478, 521, 545, 573, 584, 626, 647, 673, 689, 733], "highest_longitudinal_frequency_at_gamma_cm-1": 790, "frequencies_at_zone_boundary_cm-1": {"q = (1/2, 0, 0)": [85, 101, 111, 115, 136, 157, 190, 195, 223, 240, 243, 250, 254, 255, 268, 283, 292, 324, 336, 358, 382, 396, 439, 461, 474, 499, 507, 529, 532, 557, 568, 614, 668, 692, 721, 788], "q = (0, 0, 1/2)": [86, 90, 121, 129, 134, 162, 184, 185, 187, 216, 229, 237, 262, 271, 276, 292, 343, 349, 381, 384, 397, 399, 423, 431, 466, 480, 481, 493, 578, 586, 624, 629, 669, 680, 720, 722], "q = (0, 1/2, 0)": [95, 95, 98, 98, 143, 143, 202, 202, 212, 212, 237, 237, 271, 271, 279, 279, 319, 319, 377, 377, 385, 385, 438, 438, 491, 491, 510, 510, 576, 576, 602, 602, 683, 683, 712, 712], "q = (1/2, 0, 1/2)": [97, 100, 129, 132, 132, 148, 182, 199, 218, 233, 234, 246, 252, 256, 303, 308, 342, 349, 378, 385, 414, 419, 448, 453, 462, 467, 479, 491, 569, 572, 576, 580, 665, 666, 739, 743], "q = (1/2, 1/2, 0)": [101, 101, 128, 128, 154, 154, 179, 179, 211, 211, 246, 246, 275, 275, 299, 299, 348, 348, 374, 374, 413, 413, 457, 457, 487, 487, 528, 528, 536, 536, 555, 555, 673, 673, 733, 733], "q = (1/2, 1/2, 1/2)": [105, 105, 120, 120, 130, 130, 144, 144, 240, 240, 256, 256, 294, 294, 313, 313, 376, 376, 385, 385, 457, 457, 471, 471, 490, 490, 503, 503, 532, 532, 540, 540, 688, 688, 695, 695], "q = (0, 1/2, 1/2)": [114, 114, 122, 122, 152, 152, 193, 193, 208, 208, 228, 228, 285, 285, 297, 297, 374, 374, 385, 385, 430, 430, 438, 438, 485, 485, 492, 492, 566, 566, 574, 574, 693, 693, 701, 701]}, "dispersion_cm-1": {"(ζ, 0, 0)": {"ζ = 0": [0, 0, 0, 123, 136, 145, 156, 163, 168, 188, 255, 267, 285, 288, 303, 305, 318, 322, 332, 348, 368, 385, 402, 452, 475, 478, 503, 544, 573, 584, 625, 647, 655, 673, 689, 790], "ζ = 1/4*": [50, 62, 103, 129, 131, 149, 158, 175, 192, 200, 252, 260, 272, 278, 292, 295, 301, 330, 339, 360, 371, 386, 405, 458, 474, 492, 505, 544, 559, 569, 594, 625, 661, 684, 710, 789], "ζ = 1/2": [85, 101, 111, 115, 136, 157, 190, 195, 223, 240, 243, 250, 254, 255, 268, 283, 292, 324, 336, 358, 382, 396, 439, 461, 474, 499, 507, 529, 532, 557, 568, 614, 668, 692, 721, 788]}, "(0, ζ, 0)": {"ζ = 0": [0, 0, 0, 129, 141, 144, 162, 162, 173, 196, 226, 255, 274, 285, 296, 305, 321, 332, 339, 368, 380, 394, 401, 411, 475, 478, 521, 545, 571, 579, 626, 647, 673, 685, 689, 733], "ζ = 1/4*": [51, 52, 108, 124, 130, 151, 161, 176, 198, 210, 233, 257, 267, 280, 287, 293, 321, 329, 352, 376, 387, 402, 404, 416, 466, 483, 515, 556, 559, 584, 613, 620, 683, 686, 694, 727], "ζ = 1/2": [95, 95, 98, 98, 143, 143, 202, 202, 212, 212, 237, 237, 271, 271, 279, 279, 319, 319, 377, 377, 385, 385, 438, 438, 491, 491, 510, 510, 576, 576, 602, 602, 683, 683, 712, 712]}, "(0, 0, ζ)": {"ζ = 0": [0, 0, 0, 123, 136, 145, 156, 162, 168, 188, 227, 269, 283, 285, 305, 309, 318, 323, 341, 348, 368, 390, 402, 452, 471, 478, 520, 545, 573, 584, 605, 647, 673, 679, 714, 733], "ζ = 1/4*": [51, 59, 105, 134, 140, 143, 157, 174, 176, 193, 232, 266, 274, 281, 287, 303, 334, 340, 348, 369, 377, 392, 406, 446, 465, 479, 505, 526, 575, 586, 610, 642, 670, 679, 716, 729], "ζ = 1/2": [86, 90, 121, 129, 134, 162, 184, 185, 187, 216, 229, 237, 262, 271, 276, 292, 343, 349, 381, 384, 397, 399, 423, 431, 466, 480, 481, 493, 578, 586, 624, 629, 669, 680, 720, 722]}}, "density_of_states": {"bin_width_cm-1": 40, "percent_of_modes": [0, 1, 6, 10, 6, 7, 8, 7, 5, 8, 5, 6, 6, 5, 6, 2, 3, 5, 2, 0]}, "mean_frequency_cm-1": 370, "mean_frequency_by_element_cm-1": {"Hf": 161, "Zr": 230, "O": 458}, "debye_temperature_of_the_mean_frequency_K": 710, "widest_gap_cm-1": 0, "zero_point_energy_meV_per_atom": 68.9, "vibrational_free_energy_meV_per_atom": {"50 K": 69, "100 K": 68, "200 K": 60, "298 K": 45, "600 K": -36, "1000 K": -200}, "vibrational_entropy_J_per_K_mol_atoms": {"50 K": 0.9, "100 K": 3.9, "200 K": 11.2, "298 K": 17.9, "600 K": 32.8, "1000 K": 44.9}, "isochoric_heat_capacity_J_per_K_mol_atoms": {"50 K": 2.2, "100 K": 7.0, "200 K": 14.6, "298 K": 18.8, "600 K": 23.1, "1000 K": 24.2}, "isochoric_specific_heat_at_298_K_J_per_g_K": 0.338, "mean_on_site_force_constant_N_per_m": {"Hf": 355, "Zr": 345, "O": 220}, "rms_displacement_along_one_axis_at_298_K_Å": {"Hf": 0.053, "Zr": 0.054, "O": 0.069}, "rms_displacement_along_one_axis_at_0_K_Å": {"Hf": 0.027, "Zr": 0.031, "O": 0.052}, "rms_displacement_by_axis_at_298_K_Å": {"Hf": {"a": 0.053, "b": 0.054, "c": 0.052}, "Zr": {"a": 0.054, "b": 0.055, "c": 0.054}, "O": {"a": 0.069, "b": 0.072, "c": 0.068}}}, "structure": {"cell": {"a": 5.051, "b": 5.078, "c": 5.267, "beta": 90.03}, "sites": [["Hf", "2a", 0.2324, 0, 0.032], ["Zr", "2a", 0.2341, 0.5011, 0.4687], ["O", "2a", 0.0367, 0.2498, 0.7327], ["O", "2a", 0.0386, 0.7501, 0.7709], ["O", "2a", 0.428, 0.1387, 0.3662], ["O", "2a", 0.4338, 0.6433, 0.133]], "relaxed_in": "r²SCAN", "starting_structure": "an ordered model of a disordered alloy, made by putting other elements into a structure from the Materials Project or the Crystallography Open Database and relaxing it with the learned potential PET-OMat"}, "ground_state": {"method": "r²SCAN", "program": "dft", "energy_above_hull_meV_per_atom": 19, "magnetic_order": "none"}, "notes_on_the_results": {"notes": ["The zone's boundary is listed only where a wave doubles the cell. The softest mode there has 64% of its kinetic energy on Hf, 23% on Zr and 13% on O, and moves the atoms mostly along b.", "The spectrum has no gap wider than 6 cm⁻¹."]}, "run_times": {"this_property": ["r²SCAN single point, 37 runs (12 atoms, 128 k-points): 18 to 25 s each on 4 vCPUs (AMD EPYC), summing to 14 min.", "r²SCAN single point, 198 runs: from 10 s (24 atoms, 4×4×4 k-mesh) to 1.7 min (48 atoms, 32 k-points) on 16 vCPUs, summing to 82 min.", "r²SCAN DFPT permittivity and Born charges with their ground state (12 atoms, 90 k-points, 90-point k-mesh for the density and further k-points of its own for the field's response): 8 s on 16 vCPUs (AMD EPYC).", "phonopy, phonon spectrum and thermal properties from given force constants (12 atoms): 4 s on 4 vCPUs (AMD EPYC).", "phonopy, phonon density of states from given force constants (12 atoms): 3 s on 4 vCPUs (AMD EPYC).", "phonopy, phonon dispersion from given force constants (12 atoms): 2 s on 4 vCPUs (AMD EPYC).", "Together these used 23 vCPU-hours."]}}